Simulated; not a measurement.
{"formula": "BiSeI", "space_group": "Pnma", "property": "the band gap as a Kohn–Sham gap plus an explicit derivative discontinuity", "method": {"name": "the GLLB-SC potential, starting from the crystal as relaxed in r²SCAN+rVV10", "program": "GPAW 26.7.0", "run_in": "GLLB-SC", "in_general": "Kuisma and colleagues' potential (2010) models exact exchange, and jumps when an electron is added. It runs self-consistently on the ground state's structure, in any antiferromagnetic order, without spin–orbit coupling. Against measured gaps (Tran and Blaha's list, 2017), at measured cells, ours err by 0.35 eV without bias for 29 common s–p semiconductors. They average 0.8 eV too high for 19 wide-gap insulators, and 0.9 too low for four copper(I) compounds. GPAW gives the levels and the discontinuity, and our own scripts find the band edges. Any check in JDFTx uses pseudopotentials from an atomic solver of our own, since it can't read GPAW's files."}, "structure": {"cell": {"a": 8.795, "b": 4.226, "c": 10.663}, "sites": [["Bi", "4c", 0.1256, 0.25, 0.1285], ["Se", "4c", 0.3313, 0.25, 0.4511], ["I", "4c", 0.0152, 0.25, 0.6735]], "relaxed_in": "r²SCAN+rVV10", "starting_structure": "a measured one from the Crystallography Open Database"}, "values": {"band_gap_in_GLLB-SC_in_eV": 2.73, "excess_of_the_least_direct_gap_over_the_band_gap_in_GLLB-SC_in_eV": 0.02}, "notes_on_the_results": {"notes": ["Band gap in GLLB-SC, by GPAW, on the structure that r²SCAN+rVV10 gave: 2.73 eV, indirect, from a point near k = (0.01, 0, 0.42) to a point near k = (0.3, 0, 0.4). At their nearest, the two edges' k-points lie 0.21 Å⁻¹ apart. The least direct gap is 2.74 eV, at a point near k = (0.27, 0, 0.36). Here k is in the reciprocal axes of the conventional cell.", "The Kohn–Sham levels lie 1.91 eV apart, and the derivative discontinuity raises the empty ones by 0.82 eV.", "Band gap in r²SCAN+rVV10 itself, by our DFT code in the ground state: 1.81 eV, indirect, from a point near k = (0.01, 0, 0.42) to a point near k = (0.3, 0.01, 0.38)."]}, "run_times": {"this_calculation": ["GPAW, GLLB-SC ground state and band-edge search (12 atoms, 36 k-points): 4.1 min on 16 vCPUs (Intel Xeon)."]}}